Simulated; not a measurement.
{"series": "The P–W system: Hall coefficients", "what_changes": "the structure, and the share of W where the formulas differ", "about": "These values are gathered from the members' own records, and the series may have further members that aren't given here. A pair of members is compared in the methods that have both. The methods disagree on it if two put it in opposite orders, each by more than any stated margin, and it's otherwise too close to tell if one is within that margin. Signs are counted likewise. A percentage is null where the mean size is within the margin. Agreement between methods doesn't show that they're right.", "quantities": [{"quantity": "the mean weak-field Hall coefficient at 295 K, for equal mean free paths, in 1e-10 m³/C", "methods_and_checks": ["Plane-wave PAW DFT, on perfect crystals at zero pressure, some of which may really be disordered, or stable only at another pressure or temperature. The main method is r²SCAN. Every method takes the main one's 0 K lattice. The transport is semiclassical, and the scattering isn't calculated: all states are assumed to have equal paths. The mean is a third of the Hall tensor's trace, and is negative for electrons. Our Hall coefficients missed their lab check, which was fixed beforehand for equal paths. In 15 nonmagnetic compounds at room temperature, two of them silicides and none an aluminide, the main method's differed from the measured ones by a median 59%, with one sign wrong, and 5 of 14 elements' signs were wrong too. For equal times the compounds' differed by 57%, with no sign wrong. With the phonons' own scattering they differed by 39%, with no sign wrong, in the 14 that gave a value. Most of the measurements are of films or were read off figures, and three doubtful ones were left out. Other studies of three of our worst misses, which we looked for only afterwards, differ from those used by up to tenfold and lie nearer to ours, so these figures may overstate our errors up to twofold."], "members": [{"member": "WP2 (C2/m)", "note": "For a field along at least one axis, the Hall coefficient's sign depends on the scattering. In r²SCAN its bands' parts of the mean Hall coefficient for equal paths nearly cancel, so unequal scattering could change even its sign. In r²SCAN its ρλ differs 2.9-fold between directions, so a polycrystal's Hall coefficient can lie far from this mean.", "r²SCAN": -3.56, "PBEsol": -2.73, "LAK": -3.06, "HSE06": -3.91, "r²SCAN with spin–orbit coupling": -4.52}, {"member": "WP2 (Cmc2_1)", "note": "For a field along at least one axis, the Hall coefficient's sign depends on the scattering. In r²SCAN its ρλ differs 2.4-fold between directions, so a polycrystal's Hall coefficient can lie far from this mean.", "r²SCAN": -6.73, "PBEsol": -6.59, "LAK": -6.57, "HSE06": -9.62, "r²SCAN with spin–orbit coupling": -6.43}, {"member": "WP (Pnma)", "note": "In HSE06 the program warned of a possible lower state, with a gap or unpaired spins, though true metals can get that warning too. None was searched for. In r²SCAN its ρλ differs 2.1-fold between directions, so a polycrystal's Hall coefficient can lie far from this mean.", "r²SCAN": -2.19, "PBEsol": -2.37, "LAK": -2.06, "HSE06": -2.15, "r²SCAN with spin–orbit coupling": -2.35}], "agreement": {"margin": 0.05, "all methods": {"on_each_member's_sign": {"agree": 3, "disagree": 0}, "on_each_pair's_order": {"agree": 3, "disagree": 0}}, "PBEsol against r²SCAN": {"on_each_member's_sign": {"agree": 3, "disagree": 0}, "on_each_pair's_order": {"agree": 3, "disagree": 0}, "mean_difference": 0.263, "mean_absolute_difference_as_percent_of_the_mean_size": 9.2, "mean_absolute_difference_in_changes_between_members_as_percent_of_their_mean_size": 22.2}, "LAK against r²SCAN": {"on_each_member's_sign": {"agree": 3, "disagree": 0}, "on_each_pair's_order": {"agree": 3, "disagree": 0}, "mean_difference": 0.263, "mean_absolute_difference_as_percent_of_the_mean_size": 6.3, "mean_absolute_difference_in_changes_between_members_as_percent_of_their_mean_size": 8.1}, "HSE06 against r²SCAN": {"on_each_member's_sign": {"agree": 3, "disagree": 0}, "on_each_pair's_order": {"agree": 3, "disagree": 0}, "mean_difference": -1.07, "mean_absolute_difference_as_percent_of_the_mean_size": 26.3, "mean_absolute_difference_in_changes_between_members_as_percent_of_their_mean_size": 64.5}, "r²SCAN with spin–orbit coupling against r²SCAN": {"on_each_member's_sign": {"agree": 3, "disagree": 0}, "on_each_pair's_order": {"agree": 3, "disagree": 0}, "mean_difference": -0.273, "mean_absolute_difference_as_percent_of_the_mean_size": 11.4, "mean_absolute_difference_in_changes_between_members_as_percent_of_their_mean_size": 27.8}}}, {"quantity": "the mean weak-field Hall coefficient at 295 K, for equal relaxation times, in 1e-10 m³/C", "methods_and_checks": ["Plane-wave PAW DFT, on perfect crystals at zero pressure, some of which may really be disordered, or stable only at another pressure or temperature. The main method is r²SCAN. Every method takes the main one's 0 K lattice. The transport is semiclassical, and the scattering isn't calculated: all states are assumed to have equal times. The mean is a third of the Hall tensor's trace, and is negative for electrons. Our Hall coefficients missed their lab check, which was fixed beforehand for equal paths. In 15 nonmagnetic compounds at room temperature, two of them silicides and none an aluminide, the main method's differed from the measured ones by a median 59%, with one sign wrong, and 5 of 14 elements' signs were wrong too. For equal times the compounds' differed by 57%, with no sign wrong. With the phonons' own scattering they differed by 39%, with no sign wrong, in the 14 that gave a value. Most of the measurements are of films or were read off figures, and three doubtful ones were left out. Other studies of three of our worst misses, which we looked for only afterwards, differ from those used by up to tenfold and lie nearer to ours, so these figures may overstate our errors up to twofold."], "members": [{"member": "WP2 (C2/m)", "note": "For a field along at least one axis, the Hall coefficient's sign depends on the scattering. In r²SCAN its bands' parts of the mean Hall coefficient for equal paths nearly cancel, so unequal scattering could change even its sign. In r²SCAN its ρλ differs 2.9-fold between directions, so a polycrystal's Hall coefficient can lie far from this mean.", "r²SCAN": -6.34, "PBEsol": -6.13, "LAK": -6.3, "HSE06": -8.89, "r²SCAN with spin–orbit coupling": -6.43}, {"member": "WP2 (Cmc2_1)", "note": "For a field along at least one axis, the Hall coefficient's sign depends on the scattering. In r²SCAN its ρλ differs 2.4-fold between directions, so a polycrystal's Hall coefficient can lie far from this mean.", "r²SCAN": -19.1, "PBEsol": -16.7, "LAK": -20.8, "HSE06": -32.7, "r²SCAN with spin–orbit coupling": -18.2}, {"member": "WP (Pnma)", "note": "In HSE06 the program warned of a possible lower state, with a gap or unpaired spins, though true metals can get that warning too. None was searched for. In r²SCAN its ρλ differs 2.1-fold between directions, so a polycrystal's Hall coefficient can lie far from this mean.", "r²SCAN": -1.13, "PBEsol": -1.37, "LAK": -0.955, "HSE06": -0.947, "r²SCAN with spin–orbit coupling": -1.25}], "agreement": {"margin": 0.05, "all methods": {"on_each_member's_sign": {"agree": 3, "disagree": 0}, "on_each_pair's_order": {"agree": 3, "disagree": 0}}, "PBEsol against r²SCAN": {"on_each_member's_sign": {"agree": 3, "disagree": 0}, "on_each_pair's_order": {"agree": 3, "disagree": 0}, "mean_difference": 0.79, "mean_absolute_difference_as_percent_of_the_mean_size": 10.7, "mean_absolute_difference_in_changes_between_members_as_percent_of_their_mean_size": 14.7}, "LAK against r²SCAN": {"on_each_member's_sign": {"agree": 3, "disagree": 0}, "on_each_pair's_order": {"agree": 3, "disagree": 0}, "mean_difference": -0.495, "mean_absolute_difference_as_percent_of_the_mean_size": 7.2, "mean_absolute_difference_in_changes_between_members_as_percent_of_their_mean_size": 10.4}, "HSE06 against r²SCAN": {"on_each_member's_sign": {"agree": 3, "disagree": 0}, "on_each_pair's_order": {"agree": 3, "disagree": 0}, "mean_difference": -5.32, "mean_absolute_difference_as_percent_of_the_mean_size": 61.5, "mean_absolute_difference_in_changes_between_members_as_percent_of_their_mean_size": 76.7}, "r²SCAN with spin–orbit coupling against r²SCAN": {"on_each_member's_sign": {"agree": 3, "disagree": 0}, "on_each_pair's_order": {"agree": 3, "disagree": 0}, "mean_difference": 0.23, "mean_absolute_difference_as_percent_of_the_mean_size": 4.2, "mean_absolute_difference_in_changes_between_members_as_percent_of_their_mean_size": 5.7}}}, {"quantity": "the mean weak-field Hall coefficient at 295 K, for the phonons' own scattering, in 1e-10 m³/C", "methods_and_checks": ["Plane-wave PAW DFT, on perfect crystals at zero pressure, some of which may really be disordered, or stable only at another pressure or temperature. The main method is r²SCAN. The linearised Boltzmann equation was solved at 295 K, at each functional's own 0 K lattice and without spin–orbit coupling, with harmonic phonons and their couplings from density-functional perturbation theory. It leaves out thermal expansion, anharmonicity, defects and all other scattering. The mean is a third of the Hall tensor's trace, and is negative for electrons. Our Hall coefficients missed their lab check, which was fixed beforehand for equal paths. In 15 nonmagnetic compounds at room temperature, two of them silicides and none an aluminide, the main method's differed from the measured ones by a median 59%, with one sign wrong, and 5 of 14 elements' signs were wrong too. For equal times the compounds' differed by 57%, with no sign wrong. With the phonons' own scattering they differed by 39%, with no sign wrong, in the 14 that gave a value. Most of the measurements are of films or were read off figures, and three doubtful ones were left out. Other studies of three of our worst misses, which we looked for only afterwards, differ from those used by up to tenfold and lie nearer to ours, so these figures may overstate our errors up to twofold."], "members": [{"member": "WP2 (C2/m)", "note": "In r²SCAN its ρλ differs 2.9-fold between directions, so a polycrystal's Hall coefficient can lie far from this mean.", "r²SCAN": -4.17}, {"member": "WP2 (Cmc2_1)", "note": "In r²SCAN its ρλ differs 2.4-fold between directions, so a polycrystal's Hall coefficient can lie far from this mean.", "r²SCAN": -19.2}, {"member": "WP (Pnma)", "note": "In HSE06 the program warned of a possible lower state, with a gap or unpaired spins, though true metals can get that warning too. None was searched for. In r²SCAN its ρλ differs 2.1-fold between directions, so a polycrystal's Hall coefficient can lie far from this mean.", "r²SCAN": -0.595}]}, {"quantity": "the transverse magnetoresistance at 295 K, in 10 T and for a path of 10 nm, in %", "methods_and_checks": ["Plane-wave PAW DFT, on perfect crystals at zero pressure, some of which may really be disordered, or stable only at another pressure or temperature. The main method is r²SCAN. Every method takes the main one's 0 K lattice. The transport is semiclassical, and the scattering isn't calculated: all states are assumed to have equal paths. It's a mean over three axes at right angles, and has no lab check."], "members": [{"member": "WP2 (C2/m)", "r²SCAN": 1.0, "PBEsol": 1.2, "LAK": 1.1, "HSE06": 1.3, "r²SCAN with spin–orbit coupling": 1.0}, {"member": "WP2 (Cmc2_1)", "r²SCAN": 0.53, "PBEsol": 0.56, "LAK": 0.53, "HSE06": 0.64, "r²SCAN with spin–orbit coupling": 0.56}, {"member": "WP (Pnma)", "note": "In HSE06 the program warned of a possible lower state, with a gap or unpaired spins, though true metals can get that warning too. None was searched for.", "r²SCAN": 0.92, "PBEsol": 0.91, "LAK": 0.96, "HSE06": 0.91, "r²SCAN with spin–orbit coupling": 0.95}], "agreement": {"margin": 0.01, "all methods": {"on_each_member's_sign": {"agree": 3, "disagree": 0}, "on_each_pair's_order": {"agree": 3, "disagree": 0}}, "PBEsol against r²SCAN": {"on_each_member's_sign": {"agree": 3, "disagree": 0}, "on_each_pair's_order": {"agree": 3, "disagree": 0}, "mean_difference": 0.0733, "mean_absolute_difference_as_percent_of_the_mean_size": 9.8, "mean_absolute_difference_in_changes_between_members_as_percent_of_their_mean_size": 44.7}, "LAK against r²SCAN": {"on_each_member's_sign": {"agree": 3, "disagree": 0}, "on_each_pair's_order": {"agree": 3, "disagree": 0}, "mean_difference": 0.0467, "mean_absolute_difference_as_percent_of_the_mean_size": 5.7, "mean_absolute_difference_in_changes_between_members_as_percent_of_their_mean_size": 21.3}, "HSE06 against r²SCAN": {"on_each_member's_sign": {"agree": 3, "disagree": 0}, "on_each_pair's_order": {"agree": 3, "disagree": 0}, "mean_difference": 0.133, "mean_absolute_difference_as_percent_of_the_mean_size": 17.1, "mean_absolute_difference_in_changes_between_members_as_percent_of_their_mean_size": 66.0}, "r²SCAN with spin–orbit coupling against r²SCAN": {"on_each_member's_sign": {"agree": 3, "disagree": 0}, "on_each_pair's_order": {"agree": 3, "disagree": 0}, "mean_difference": 0.02, "mean_absolute_difference_as_percent_of_the_mean_size": 2.4, "mean_absolute_difference_in_changes_between_members_as_percent_of_their_mean_size": 6.4}}}]}